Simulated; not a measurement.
{"formula": "LaYTeO6", "space_group": "P-31c", "property": "effective masses", "method": {"name": "r²SCAN without spin–orbit coupling or phonons, as the bare bands' conductivity masses, averaged over each edge's carriers at 300 K", "program": "The DFT code and BoltzTraP2 26.3.1", "known_error": "We have no test on bands as narrow as its holes', whose masses depend strongly on the functional, and whose real carriers often hop as small polarons, while in our tests the electrons' masses of 12 semiconductors were 8% off HSE06's."}, "notes": ["A carrier's mass is the harmonic mean over directions.", "The distance to the next band is the least at one k-point, among the states within 0.1 eV of the edge.", "The remaining notes are on the crystal's structure and ground state.", "The gap in r²SCAN is typically 20 to 30% too narrow, by our tests."], "values": {"electron_mass_mₑ": 1.6, "electron_masses_by_direction_mₑ": {"in the ab plane": 1.8, "along c": 1.3}, "electron_density_of_states_mass_mₑ": 3.7, "effective_density_of_conduction_states_at_300_K_per_cm3": 1.8e+20, "conduction_bottom_at": "M", "distance_to_the_next_conduction_band_eV": 0.19, "hole_mass_mₑ": 4.2, "hole_masses_by_direction_mₑ": {"in the ab plane": 3.8, "along c": 5.3}, "hole_density_of_states_mass_mₑ": 8.2, "effective_density_of_valence_states_at_300_K_per_cm3": 5.9e+20, "valence_top_at": "M", "distance_to_the_next_valence_band_eV": 0.0}, "structure": {"cell": {"a": 5.582, "c": 9.959}, "sites": [["La", "2b", 0, 0, 0], ["Y", "2c", "1/3", "2/3", 0.25], ["Te", "2d", "2/3", "1/3", 0.25], ["O", "12i", 0.0439, 0.3835, 0.6406]], "relaxed_in": "r²SCAN", "starting_structure": "a calculated one from the Alexandria database"}, "ground_state": {"method": "r²SCAN", "program": "dft", "energy_above_hull_meV_per_atom": 81, "magnetic_order": "none"}, "run_times": {"this_property": ["r²SCAN single point with band energies (18 atoms, 48 k-points, bands at 40 k-points): 16 s on 4 vCPUs (AMD EPYC).", "r²SCAN single point with band energies, 4 runs (18 atoms, 48 k-points): from 10 s (bands at 228 k-points) to 22 s (bands at 91 k-points) on 16 vCPUs (AMD EPYC), summing to 65 s.", "BoltzTraP2, band interpolation and Boltzmann transport (18 atoms, 8 bands, 335 irreducible k-points): 9 s on 4 vCPUs (AMD EPYC).", "Together these used 19 vCPU-minutes."]}}